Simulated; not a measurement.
{"formula": "Hf3Pt4", "space_group": "R-3", "property": "optical response and colour of a metal", "method": {"name": "r²SCAN", "program": "dft", "known_error": "In our tests on 21 metals, its reflectance near 633 nm missed the measured one by 4 percentage points in the median, but by 19 to 28 in copper, TiN and AuAl₂, and in an earlier test by 38 in VN."}, "notes": ["The spectrum is that of independent particles, without local fields or spin–orbit coupling. The free electrons' damping isn't calculated, but taken as 0.1 eV. The transitions between bands are smeared by 0.1 eV, and their lifetimes, which would smooth peaks and dips, are left out.", "A reflectance is a flat surface's at normal incidence, and the colour is that of its mirror reflection in daylight. They and ε are means over polarisations. The film is free-standing and has that mean ε, and the sunlight is AM1.5G. The sphere is far smaller than the wavelength, and a value for a range is a mean over photon energy. The dip is the lowest clear local minimum from 390 to 750 nm, and its place is only rough.", "The lowest plasmon is taken as the first energy at which ε₁ rises through zero with an ε₂ under 2, or under 5 if that zero is sharp. The strongest peak of energy loss can lie far higher. Over 8 eV ε₁ often grazes zero, so the plasmon can be many eV wide, and another zero could have counted. Its energy hasn't been tested against measurement."], "structure": {"cell": {"a": 12.465, "c": 5.544}, "sites": [["Hf", "18f", 0.0438, 0.2177, 0.2227], ["Pt", "3a", 0, 0, 0], ["Pt", "3b", 0, 0, 0.5], ["Pt", "18f", 0.0528, 0.2673, 0.7087]], "relaxed_in": "r²SCAN", "starting_structure": "a calculated one from the Materials Cloud three-dimensional crystals database, as copied in the data set Massive Atomic Diversity"}, "values": {"unscreened_plasma_energy_of_free_electrons_eV": 2.78, "least_unscreened_plasma_energy_over_polarisations_eV": 2.47, "polarisation_of_plasmon_and_onset": "along c", "lowest_plasmon_eV": 15.39, "interband_onset_eV": null, "reflectance_percent": {"450 nm": 43, "550 nm": 51, "633 nm": 52, "650 nm": 52}, "permittivity_at_633_nm": {"ε1": 1.7, "ε2": 20}, "dip_in_reflectance": {"wavelength_nm": 400, "reflectance_percent": 40}, "interband_ε2": {"0.5 eV": 74, "0.75 eV": 56, "1 eV": 40, "1.25 eV": 29, "1.5 eV": 25, "2 eV": 20, "3 eV": 12, "5 eV": 12}, "colour_CIELAB": {"L*": 76, "a*": -2, "b*": 8, "C*": 8}, "sunlight_absorbed_by_an_opaque_piece_percent": 44, "daylight_through_a_10_nm_film_percent": 25, "width_of_hyperbolic_range_eV": 0.0, "absorption_of_a_small_sphere_in_water_um2_per_um3": {"400 to 700 nm": 15, "700 to 1350 nm": 5.2}, "mean_interband_ε2_from_800_to_2500_nm": 43}, "ground_state": {"method": "r²SCAN", "program": "dft", "energy_above_hull_meV_per_atom": 31, "magnetic_order": "none"}, "notes_on_the_results": {"notes": ["The free electrons' plasma energy is 2.78 eV (2.5 across c and 3.3 along c). The plasmon is given for light polarised along c, where the crystal conducts best. That polarisation's ε₁ first rises through zero at 1.47 eV, but with an ε₂ of 22 that is too damped to count as a plasmon. The lowest zero that is sharp, or has little loss, is the plasmon at 15.39 eV.", "For light polarised along c, the ε₂ of the transitions between bands is already over 1 at 0.3 eV, the lowest energy that is looked at, so no onset is given. A clear window, in which it stays under 1 just above the plasmon, is looked for only where the plasmon lies under 5 eV.", "The absorption of a small sphere of it in water has no strong, clear peak between 0.5 and 5 eV, but rises to 40 μm² per μm³ by 5 eV. The sphere's plasmon needs ε₁ near −3.5 and a small ε₂.", "From 0.33 eV to 0.84 eV, ε₁ is negative for one polarisation and positive for another, and that is the widest of several such stretches. But to count as hyperbolic it has to be larger in size than ε₂ in both, and no such range is 0.05 eV wide. Within that stretch it comes nearest at 0.48 eV, where ε is 11 + 85i across c and −30 + 73i along c."]}, "run_times": {"this_property": ["r²SCAN single point with independent-particle optics (14 atoms, 288 k-points, 143 empty bands): 99 min on 16 vCPUs (AMD EPYC)."]}}